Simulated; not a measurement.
{"formula": "Ir2ZnIn", "space_group": "P4/mmm", "property": "orbital make-up of the electronic states", "method": {"name": "r²SCAN, with Löwdin's projections of the states", "program": "our DFT code", "known_error": "In our tests on 61 crystals, our DFT code and VASP agreed within 0.05 eV on a centre and 1 point on a share nine times in ten, but another choice of orbitals often changes a share by 10 to 60% of itself, and typically moves a centre by 0.1 eV, or by 0.3 for an early metal's d and 0.7 for a metal's p."}, "notes": ["Our DFT code projects the states on free atoms' orbitals, made orthogonal by Löwdin's method, and our own script averages over energy, so counts and shares are approximate.", "A shell's centre is the mean energy of the middle 80% of its filled states, over all its element's atoms, and its marks are the means around their 10% and 90% points. Its count includes its share of the bonds, so a formally empty shell has one too.", "In our tests against measurement (in arXiv:1505.05245 and arXiv:2007.11150), r²SCAN put the d states of Zn and Cd 1.6 to 3.2 eV too high.", "Energies are from the Fermi level, and states are counted down to −12 eV, or −17 for Zn 3d, In 5s and In 5p. A shell may have gaps between its marks, so its centre is a mean and needn't be a level. Weight in a distant band can pull a mark far out, and the centre too.", "Densities of states are of both spins, and are converged to about 5%, except beside narrow peaks and in dips. Those at the Fermi level are averaged over about 0.1 eV, so beside a steep edge they take in its tail.", "The rest of the states lies in shells that aren't named, such as most elements' outer s, or in no orbital, as between the atoms. Most metals' empty p shells aren't projected on, so their neighbours' counts and shares take in part of that weight.", "These states are calculated without spin–orbit coupling, which would split In 5p and Ir 5d."], "structure": {"cell": {"a": 3.117, "c": 6.219}, "sites": [["Ir", "2g", 0, 0, 0.2317], ["Zn", "1c", 0.5, 0.5, 0], ["In", "1d", 0.5, 0.5, 0.5]], "relaxed_in": "r²SCAN", "starting_structure": "a calculated one from the Alexandria database"}, "values": {"filled_shells": {"Ir 5d": {"electrons_per_atom": 8.3, "centre_eV": -2.47, "lower_mark_eV": -5.2, "upper_mark_eV": -0.8}, "Zn 3d": {"electrons_per_atom": 10.0, "centre_eV": -7.0, "lower_mark_eV": -7.4, "upper_mark_eV": -5.8}, "In 5s": {"electrons_per_atom": 1.0, "centre_eV": -7.11, "lower_mark_eV": -9.9, "upper_mark_eV": -3.8}, "In 5p": {"electrons_per_atom": 2.3, "centre_eV": -4.55, "lower_mark_eV": -8.4, "upper_mark_eV": -1.4}}, "states_at_the_fermi_level_per_eV_per_atom": 0.24, "mean_states_per_eV_per_atom_in_ranges_from_the_fermi_level": {"−1.5 to 0 eV": 0.94, "−0.3 to 0 eV": 0.28, "0 to 0.3 eV": 0.24, "0 to 1.5 eV": 0.33}, "shares_at_the_fermi_level_percent": {"Ir 5d": 71, "In 5p": 11, "Zn 3d": 2, "In 5s": 1, "the rest": 16}, "states_at_the_fermi_level_per_eV_per_atom_of_its_element": {"Ir 5d": 0.35, "Zn 3d": 0.016, "In 5s": 0.011, "In 5p": 0.1}}, "ground_state": {"method": "r²SCAN", "program": "our DFT code", "energy_above_hull_meV_per_atom": 51, "magnetic_order": "none"}, "notes_on_the_results": {"notes": ["Within 1.5 eV of the Fermi level the density of states, per eV and atom and averaged over about 0.1 eV, is highest (1.49) at −0.90 eV. It stays above half of that from −2.78 to −0.53 eV, which reaches beyond those 1.5 eV. Within 1.5 eV of the Fermi level it is lowest (0.16) at +0.70 eV."]}, "run_times": {"this_property": ["Our DFT code, r²SCAN single point with density of states (4 atoms, 726 k-points, 4,851-point k-mesh for the density of states): 17 s on 4 vCPUs (AMD EPYC)."]}}